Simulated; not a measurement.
{"formula": "Ca5SnS6", "space_group": "C2/m", "property": "Seebeck coefficient against doping and temperature", "of": {"carriers": "holes"}, "method": {"name": "Boltzmann equation at a constant relaxation time, on HSE06's bands with spin–orbit coupling, as our own script fitted them to its levels and r²SCAN's", "program": "The DFT code and BoltzTraP2 26.3.1", "known_error": "In our only tests with gaps over 1 eV in r²SCAN, on three oxides and TiCoSb, whose gaps reach 2.2 eV, it fell short of all 14 measured coefficients, typically by a third."}, "notes": ["BoltzTraP2 interpolated the bands from 459 k-points that symmetry leaves distinct, and misses further points near the edges by about 1 meV.", "Each mass is that of one parabolic band with as many holes and the same conductivity or Seebeck coefficient.", "The values without an axis are for grains of all orientations side by side. In so low a symmetry the axes are the conductivity's principal ones, which are found anew at each doping and temperature.", "While one sign of carrier conducts, the coefficient depends on how the relaxation time changes with energy, and not on its length. The second set of values has scattering in proportion to the density of states, which in doped crystals missed measurements by more, nearly always falling short, and sometimes had the wrong sign.", "The highest power factor is sought among the dopings of 10¹⁷ to 10²¹ per cm³ that give the coefficient the carriers' own sign, and leave the Fermi level within 0.5 eV of the gap.", "Doping only moves the Fermi level in the static crystal's bands, which is crude at 10²¹ per cm³. Phonon drag and polarons are left out, and whether the crystal can be so doped or so heated isn't calculated.", "The remaining notes are on the crystal's structure and ground state.", "The gap in r²SCAN is typically 20 to 30% too narrow, by our tests."], "values": {"net_doping_per_cm3": [1e+18, 1e+19, 1e+20, 1e+21], "seebeck_coefficient_microvolt_per_K": {"300 K": [677, 479, 283, 103], "600 K": [740, 541, 343, 145], "900 K": [759, 561, 362, 158]}, "seebeck_coefficient_with_scattering_by_density_of_states_microvolt_per_K": {"300 K": [617, 420, 231, 76], "600 K": [711, 513, 317, 134], "900 K": [752, 554, 356, 162]}, "seebeck_coefficient_by_axis_microvolt_per_K": {"best conducting": {"300 K": [666, 468, 272, 90], "600 K": [726, 527, 329, 130], "900 K": [747, 548, 349, 146]}, "second": {"300 K": [668, 470, 275, 140], "600 K": [780, 582, 383, 176], "900 K": [787, 589, 390, 182]}, "third": {"300 K": [739, 541, 343, 100], "600 K": [737, 539, 341, 145], "900 K": [758, 560, 361, 158]}}, "conductivity_over_relaxation_time_1e18_per_ohm_m_s": {"300 K": [0.012, 0.12, 1.2, 10], "600 K": [0.0097, 0.097, 0.96, 8.6], "900 K": [0.0079, 0.079, 0.79, 7.1]}, "conductivity_over_relaxation_time_by_axis_1e18_per_ohm_m_s": {"best conducting": {"300 K": [0.023, 0.23, 2.2, 18], "600 K": [0.017, 0.17, 1.7, 14], "900 K": [0.013, 0.13, 1.3, 11]}, "second": {"300 K": [0.0076, 0.076, 0.74, 6.7], "600 K": [0.0061, 0.061, 0.62, 6.5], "900 K": [0.0059, 0.059, 0.59, 5.8]}, "third": {"300 K": [0.0049, 0.049, 0.51, 6.2], "600 K": [0.006, 0.059, 0.59, 5.2], "900 K": [0.0049, 0.049, 0.48, 4.3]}}, "fermi_level_below_the_valence_band_top_eV": {"300 K": [-0.14, -0.08, -0.01, 0.08], "600 K": [-0.33, -0.21, -0.09, 0.05], "900 K": [-0.55, -0.37, -0.19, 0.01]}, "conductivity_mass_in_electron_masses": {"300 K": [2.4, 2.4, 2.4, 2.7], "600 K": [2.9, 2.9, 2.9, 3.3], "900 K": [3.5, 3.6, 3.6, 4.0]}, "seebeck_mass_in_electron_masses": {"300 K": [4.1, 4.1, 4.1, 3.7], "600 K": [3.4, 3.4, 3.3, 2.9], "900 K": [2.6, 2.6, 2.6, 2.2]}, "highest_power_factor_over_relaxation_time_1e10_W_per_m_K2_s": {"300 K": 13, "600 K": 19, "900 K": 19}, "doping_at_that_power_factor_per_cm3": {"300 K": 4e+20, "600 K": 6e+20, "900 K": 7e+20}, "seebeck_coefficient_at_that_power_factor_microvolt_per_K": {"300 K": 163, "600 K": 185, "900 K": 197}, "gap_of_these_bands_eV": 2.68}, "structure": {"cell": {"a": 7.02, "b": 12.158, "c": 7.015, "beta": 109.49}, "sites": [["Ca", "2a", 0, 0, 0], ["Ca", "4g", 0, 0.3351, 0], ["Ca", "4h", 0, 0.1672, 0.5], ["Sn", "2d", 0, 0.5, 0.5], ["S", "4i", 0.2454, 0, 0.7534], ["S", "8j", 0.2462, 0.1694, 0.247]], "relaxed_in": "r²SCAN", "starting_structure": "a calculated one from the Alexandria database"}, "ground_state": {"method": "r²SCAN", "program": "dft", "energy_above_hull_meV_per_atom": 33, "magnetic_order": "none"}, "notes_on_the_results": {"notes": ["The bands are r²SCAN's, corrected by a fit to HSE06's own levels at 38 k-points. Near the edges the fit misses a point that is left out of it by about 2 meV, on average.", "The bands have a gap of 2.68 eV, against a gap of 2.18 eV in r²SCAN with spin–orbit coupling.", "Within 0.3 eV of their top, the valence bands have maxima at the zone-boundary point k = (0, 0, 0.5) (one valley). Here k is in the reciprocal axes of the conventional cell. Valleys with a barrier of under 15 meV between them count as one."]}, "run_times": {"this_property": ["r²SCAN+SOC single point with band energies, 8 runs (12 atoms, 36 k-points): from 9 s (bands at 5 k-points) to 48 s (bands at 84 k-points) on 16 vCPUs, summing to 3.8 min.", "Gaussian-process model of a hybrid's correction to the bands, 3 runs: 2 s each on 4 vCPUs (AMD EPYC), summing to 6 s.", "HSE06+SOC single point with band energies, 2 runs (12 atoms, 18 k-points, light settings): 84 s (bands at 12 k-points) and 89 s (bands at 18 k-points) on 16 vCPUs (AMD EPYC).", "BoltzTraP2, band interpolation and Boltzmann transport (12 atoms, 9 bands, 459 irreducible k-points): 5 s on 4 vCPUs (AMD EPYC).", "BoltzTraP2, band interpolation and search for valleys (12 atoms, 9 bands, 459 irreducible k-points): 3 s on 4 vCPUs (AMD EPYC).", "Together these used 1.8 vCPU-hours."]}}